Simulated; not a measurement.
{"formula": "RuPtAl2", "space_group": "P4/mmm", "property": "relaxed structure and formation energy", "method": {"name": "r²SCAN", "program": "our DFT code", "known_error": "On alloys and other crystals with few anions or none in our tests, it missed measured formation enthalpies by 0.05 eV per atom and volumes by 1.5% on average. Its competing phases and elements may have used one too. Put on one zero, their energies agreed within 0.13 meV per atom in nine of ten, but about one magnetic run in fifty ended in another state."}, "notes": ["A learned potential took the relaxation's first steps, and DFT finished it. No distortion of lower symmetry was looked for, except any that an order of spins or orbitals brings, so the crystal may be unstable against one.", "The values with spin–orbit coupling rest on a further run, with no atom moved. All the others leave it out. In our tests on six compounds, our DFT code and VASP differed by 0.01 eV per atom on average in the coupling's effect on the formation energy.", "The hull is built from a list of measured and predicted phases of these elements, in the same method. Most of those were relaxed by a learned potential and then loosely by DFT, which in a few left the potential's cell as it was.", "In our tests the cohesive energies of 22 transition metals missed by 0.4 eV per atom on average, and a compound carries its elements' errors in proportion.", "The states at the Fermi level are averaged over about 0.1 eV.", "The formation energy is relative to hcp Ru, fcc Pt and fcc Al."], "values": {"formation_energy_eV_per_atom": -1.01, "energy_above_hull_meV_per_atom": 0, "cohesive_energy_eV_per_atom": 5.8, "band_gap_eV": 0.0, "states_at_fermi_level_per_eV_per_atom": 0.14, "unenhanced_sommerfeld_coefficient_mJ_per_K2_per_mol_of_atoms": 0.32, "density_g_per_cm3": 10.68, "volume_Å3_per_atom": 13.6, "magnetic_order": "none", "formation_energy_with_spin_orbit_eV_per_atom": -0.995, "band_gap_with_spin_orbit_eV": 0.0, "states_at_fermi_level_with_spin_orbit_per_eV_per_atom": 0.14, "dimensions_of_bonding": 3, "is_polar": false, "nearest_neighbours_Å": {"Pt–Al": 2.61, "Ru–Al": 2.61}, "neighbours": {"Ru": "8 Al at 2.61 Å, 4 Pt at 2.95 Å and 2 Ru at 3.12 Å", "Pt": "8 Al at 2.61 Å and 4 Ru at 2.95 Å", "Al": "4 Ru at 2.61 Å, 4 Pt at 2.61 Å and 4 Al at 2.95 Å"}, "shortest_distances_of_other_pairs_Å": {"Pt–Pt": 3.12}, "lowest_mixture_of_other_formulas": [{"formula": "Ru2PtAl3", "space_group": "Cmmm", "share_of_atoms": 0.75, "formation_energy_eV_per_atom": -0.948, "structure_is_by_analogy": true}, {"formula": "PtAl", "space_group": "P2_13", "share_of_atoms": 0.25, "formation_energy_eV_per_atom": -1.11, "structure_is_from": "the Materials Project"}], "energy_above_that_mixture_meV_per_atom": -22}, "structure": {"cell": {"a": 4.178, "c": 3.117}, "sites": [["Ru", "1a", 0, 0, 0], ["Pt", "1c", 0.5, 0.5, 0], ["Al", "2e", 0, 0.5, 0.5]], "relaxed_in": "r²SCAN", "before_relaxation": {"source": "a calculated one from the Open Quantum Materials Database", "space_group": "P4/mmm", "cell": {"a": 4.212, "c": 3.142}, "sites": [["Ru", "1a", 0, 0, 0], ["Pt", "1c", 0.5, 0.5, 0], ["Al", "2e", 0, 0.5, 0.5]]}}, "notes_on_the_results": {"notes": ["Another structure of this formula, one from the Materials Project in space group Fm-3m, lies 36 meV per atom above the crystal.", "The relaxed crystal is itself among the listed phases, one from OQMD.", "No lower state came from starting with parallel spins."]}, "run_times": {"relaxation_and_ground_state": ["The learned potential PET-MAD, first guess at the structure, which DFT may not use (4 atoms): 12 s on 4 vCPUs (AMD EPYC).", "Our DFT code, r²SCAN single point, 4 runs (4 atoms): from 6 s (588 k-points, light settings) to 8 s (588 k-points, spin-polarised, light settings) on 4 vCPUs (AMD EPYC), summing to 27 s.", "Our DFT code, r²SCAN relaxation (4 atoms, 686 k-points, 5 steps): 10 s on 4 vCPUs (AMD EPYC).", "Our DFT code, r²SCAN relaxation (4 atoms, 3,630 k-points, 5 steps): 10 s on 16 vCPUs (AMD EPYC).", "Our DFT code, r²SCAN single point with band energies (4 atoms, 784 k-points, bands at 354 k-points): 10 s on 4 vCPUs (AMD EPYC).", "Our DFT code, r²SCAN single point with density of states (4 atoms, 2,662 k-points): 12 s on 4 vCPUs (AMD EPYC).", "Our DFT code, r²SCAN+SOC single point with density of states (4 atoms, 2,662 k-points): 14 s on 16 vCPUs (AMD EPYC).", "Together these used 11 vCPU-minutes."]}}